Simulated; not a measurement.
{"formula": "Ta2VRu", "space_group": "Fm-3m", "property": "plasma frequency and Fermi velocity", "method": {"name": "r²SCAN", "program": "The DFT code and BoltzTraP2 26.3.1", "known_error": "In our tests on 28 metals, its plasma frequencies missed the measured ones by 13% in the median and were mostly too high, most of all in the magnets Fe and FeSn, at 1.7 and 2.6 times the measured."}, "notes": ["BoltzTraP2 interpolated the bands from 120 irreducible k-points. The sums over the Fermi surface are at 300 K, without spin–orbit coupling. The plasma frequency is Drude's, unscreened. All electrons are taken to have one mean free path λ, which isn't calculated. Correlations that make electrons heavier are left out.", "These are the figures of the magnetic order that is given, and can change much with that order.", "The remaining notes are on the crystal's structure and ground state.", "r²SCAN can give a metal moments that are too large, or that the real one lacks, and can choose the wrong order."], "structure": {"cell": {"a": 6.297}, "sites": [["Ta", "8c", 0.25, 0.25, 0.25], ["V", "4a", 0, 0, 0], ["Ru", "4b", 0.5, 0.5, 0.5]], "relaxed_in": "r²SCAN", "starting_structure": "a calculated one from the Materials Project"}, "values": {"plasma_frequency_eV": 4.88, "rms_fermi_velocity_1e5_m_per_s": 5.51, "resistivity_times_mean_free_path_1e-16_ohm_m2": 12.0, "spin_polarisation_of_current_percent": -65}, "ground_state": {"method": "r²SCAN", "program": "dft", "energy_above_hull_meV_per_atom": 33, "magnetic_order": "ferromagnetic"}, "notes_on_the_results": {"notes": ["The mean plasma frequency is 2.05 eV for the majority spin and 4.43 eV for the minority spin, which add in squares. In these sums the two spins have 0.05 and 0.42 states per eV and atom, with root-mean-square velocities of 7.21 and 5.28 × 10⁵ m/s. With one relaxation time, the current's spin polarisation is 65%, in favour of the minority spin.", "The remaining notes are on the crystal's structure and ground state.", "The crystal lies 33 meV per atom above another structure of this formula, one from OQMD in space group P4/mmm."]}, "run_times": {"this_property": ["r²SCAN single point with band energies, 2 runs (4 atoms, 15×15×15 k-mesh, spin-polarised): 15 s (bands at 56 k-points) and 17 s (bands at 120 k-points) on 4 vCPUs (AMD EPYC).", "r²SCAN single point with band energies (4 atoms, 15×15×15 k-mesh, bands at 320 k-points, spin-polarised): 10 s on 16 vCPUs (AMD EPYC).", "BoltzTraP2, band interpolation and Boltzmann transport, 2 runs (4 atoms): 19 s (10 bands, 120 irreducible k-points) and 24 s (9 bands, 56 irreducible k-points) on 4 vCPUs (AMD EPYC).", "Together these used 7.7 vCPU-minutes."]}}